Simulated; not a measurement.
{"title": "Infrared bands before and after a step. Ligand swap with a co-reactant, on α-cristobalite SiO₂(101) with 4.9 single silanols per nm²: first MoCl₅ binds at O–H and loses Cl as HCl; and in this step BEt₃ swaps Et for the grafted group's Cl", "sort": "ligand swap with a co-reactant", "process": "Steps of this sort occur in a co-reactant's half-cycle of atomic layer deposition. These molecules and this surface are one of many combinations that were calculated for comparison, and need not be a working process.", "equation": "O–MoCl₄* + BEt₃ → O–MoEtCl₃* + BEt₂Cl", "notation": "A star marks what is bound to the surface. The atoms before a grafted atom count the surface's hydrogens that its ligands have taken, and it may be bonded to more. Et is ethyl.", "surface": "α-cristobalite SiO₂(101) with 4.9 single silanols per nm², carrying the product of O–H* + MoCl₅ → O–MoCl₄* + HCl. Its Mo atom is bonded to one O of the face's own", "molecules": ["MoCl₅, molybdenum pentachloride", "BEt₃, triethylborane"], "series": [{"series": "on α-cristobalite SiO₂(101) with 4.9 single silanols per nm²: first MCl₅ binds at O–H and loses Cl as HCl; and in this step BEt₃ swaps Et for the grafted group's Cl", "what_changes": "the central atom M", "here": "Mo"}, {"series": "on α-cristobalite SiO₂(101) with 4.9 single silanols per nm²: first a precursor of Mo binds at O–H and loses Cl as HCl; and in this step BEt₃ swaps Et for the grafted group's Cl", "what_changes": "the rest of the precursor", "here": "MoCl₅"}, {"series": "on α-cristobalite SiO₂(101) with 4.9 single silanols per nm²: first MoCl₅ binds at O–H and loses Cl as HCl; and in this step a molecule swaps Et for the grafted group's Cl", "what_changes": "the molecule", "here": "BEt₃"}], "method": {"structures": "The slab was cut from the bulk crystal, with two sheets of tetrahedra. Its lowest layers are held at the bulk's places, and their cut bonds are capped with H. Its top was annealed with the learned potential PET-MAD-S 1.6, and r²SCAN+rVV10 then chose among several forms. The cell has r²SCAN+rVV10's own lattice constants. A learned potential (or in a few steps a rule) proposed the step's product, and r²SCAN+rVV10 in our DFT code relaxed it and the surface before the step. Lower forms may exist. The periodic cell is 12.86 by 12.86 Å at 99°, with about 10 Å of vacuum along z. For this record each method relaxed all but the 40 held atoms again, in that same cell, by our quasi-Newton optimiser on VASP's forces, to 0.015 eV/Å unless a doubt says otherwise.", "dft": "Plane-wave PAW DFT in VASP 6.6.1, with a cutoff of 520 eV, the Γ point alone, Gaussian smearing of 0.01 eV, a dipole correction, and no spin unless a note says so. A value is r²SCAN+rVV10's unless it names another method.", "vibrations": "Each method's force constants are from central differences of its forces, at ±0.03 Å, or ±0.015 Å for an H on C, N, O, F or another H. Only the atoms whose positions are listed move: the added and the reacting groups, some other groups whose bond to H the step stretches, shortens or turns, and some of the atoms that hold them. The others are held in place, and atoms that a translation of the slab relates share their constants.", "bands": "A band gathers nearby modes with one assignment, and gives their summed intensity and their mean wavenumber, weighted by the intensities of r²SCAN+rVV10's modes. Another method's modes, and those with every moving H replaced by D, are matched by overlap, and left out where that is poor. Modes under 300 cm⁻¹ aren't given, nor the slab's own, nor most that are dark because like groups move out of phase. A band's coupling is the kinetic energy that the held neighbours would have as free masses, as a share of its own. It's stated from 4%, where the band is less sure, and the band is left out from 8%, or from 30% for a ligand's own motion. Some that are given still lie among the slab's own phonons, and would mix with them.", "assignments": "Our code makes the assignments, by each bond's share of the potential energy and the bends' kinetic energies. Shares are rough for bends, and for bonds in a ring or a bridge, so a name with a share under half is unsure too. “On” lists a group's bonded neighbours, and a dash says nothing of a bond's order. Symmetric and antisymmetric compare a bridge's bonds to like atoms, and otherwise the like bonds of the atom that is named first. A skeletal bend changes the directions of the named atom's bonds to heavy atoms. Its share is scaled down above 1100 cm⁻¹, where such motion is mostly recoil. A group is called hydrogen-bonded if its H points towards a C, N, O or F within 2.2 Å, and weakly so within 2.6 Å. Those limits are 2.3 and 2.9 Å for a heavier chalcogen or halogen, and 1.8 and 2.05 Å for a hydride. A force constant is the Cartesian one between the bond's two atoms, along the bond, and not a valence one.", "intensities": "An intensity is the usual double-harmonic one, per mole of cells, for only the named directions of the field. The normal one is from the slope of the whole cell's dipole, so it includes the slab's screening, and is that for a field in the vacuum. That slope is found from the forces in fields of ±0.1 V/Å in PBEsol, and otherwise from the displacements. No in-plane one is given for a structure with spin, a gap under 0.5 eV or Born charges that failed our checks, where a band that looks weak may be strong for a field along the surface.", "anharmonicity": "“With anharmonicity” is an estimate for stretches of H, which takes each bond as a Morse oscillator whose exponent is from DFT's forces at ±0.06 Å, with one exponent for all of a carbon's H. It's rough for hydrogen-bonded groups."}, "known_errors": ["Against 27 measured bands of groups on oxides and nitrides, mostly as powders or films, r²SCAN+rVV10's wavenumbers (with anharmonicity for stretches of H, and otherwise harmonic) are a median 1.5% off, or 27 cm⁻¹, with 11 too high. 25 are within 6%, and the worst is 9% off. Of 24 differences of 20 cm⁻¹ or more between like bands, 19 have the right sign, and their median error is 60%. 2 more measured bands couldn't be matched with a calculated one. 1 hadn't finished, and couldn't turn the verdict. That missed our marks, which were a median of 2.5%, nine in ten within 6%, four signs in five, and differences to 50%.", "Intensities weren't checked on surfaces. In 21 measured bands of 8 small gases, r²SCAN+rVV10's are a median 18% off, and lie between 0.7 and 1.6 times the measured ones, which are themselves unsure by 10 to 20%.", "On 10 structures, letting one more shell of atoms move moved the bands above 1200 cm⁻¹ by a median of under 0.1% (at most 0.9%), and moved or split the lower ones by a median 0.7% (at most 7.4%). The former's intensities of over 10 km/mol changed by a median of under 1% (at most 87%).", "On 10 structures, a cutoff of 800 eV with finer grids (or on a metal a finer k-mesh and semicore shells) moved the bands above 1200 cm⁻¹ by a median 0.4% (at most 0.9%), and moved or split the lower ones by a median 0.2% (at most 2.1%). The former's intensities of over 10 km/mol changed by a median 3% (at most 25%).", "Wavenumbers are unscaled, and are for this one structure at rest, with its periodic images moving in phase. Overtones, Fermi resonances, line widths, temperature, other conformers and sites, and coupling to groups that are held are all left out."], "before_the_step": {"moving_atoms": "MoSi₄H₃O₄Cl₄", "modes_given": "13 of 48", "bands": [{"assignment": "O–H stretch of weakly hydrogen-bonded OH on Si", "at": "O100 O105", "modes": 2, "harmonic_per_cm": {"r²SCAN+rVV10": 3678, "rev-vdW-DF2": 3530, "PBEsol": 3480}, "range_per_cm": [3677, 3696], "with_anharmonicity_per_cm": 3469, "harmonic_with_D_per_cm": 2679, "bond_Å": {"r²SCAN+rVV10": 0.968, "rev-vdW-DF2": 0.98, "PBEsol": 0.984}, "force_constant_eV_per_Å2": 46.6, "hydrogen_bond": "2.31 Å from H to Cl or O"}, {"assignment": "O–H stretch of hydrogen-bonded OH on Si", "at": "O106", "modes": 1, "harmonic_per_cm": {"r²SCAN+rVV10": 3634, "rev-vdW-DF2": 3483, "PBEsol": 3425}, "with_anharmonicity_per_cm": 3417, "harmonic_with_D_per_cm": 2649, "bond_Å": {"r²SCAN+rVV10": 0.969, "rev-vdW-DF2": 0.981, "PBEsol": 0.985}, "force_constant_eV_per_Å2": 45.4, "hydrogen_bond": "2.28 Å from H to Cl"}, {"assignment": "bend of OH on Si", "at": "O100", "share_percent": 58, "mixed_with": "Si–O stretch of OH on Si (24%); motion of the slab's own bonds (18%)", "modes": 1, "harmonic_per_cm": {"r²SCAN+rVV10": 987, "rev-vdW-DF2": 970, "PBEsol": 983}, "normal_intensity_km_per_mol": {"r²SCAN+rVV10": 0.8, "rev-vdW-DF2": 4.2, "PBEsol": 16}}, {"assignment": "Si–O stretch of OH on Si", "at": "O105 O106", "share_percent": 50, "mixed_with": "motion of the slab's own bonds (19%); bend of OH on Si (17%)", "modes": 2, "harmonic_per_cm": {"r²SCAN+rVV10": 969, "rev-vdW-DF2": 948, "PBEsol": 957}, "range_per_cm": [963, 969], "harmonic_with_D_per_cm": 960, "bond_Å": {"r²SCAN+rVV10": 1.623, "rev-vdW-DF2": 1.637, "PBEsol": 1.633}, "force_constant_eV_per_Å2": 27.1}, {"assignment": "Mo–O stretch of O on Mo and Si", "at": "O98", "share_percent": 32, "mixed_with": "Si–O stretch of O on Mo and Si (27%); bend of OH on Si (19%)", "modes": 1, "harmonic_per_cm": {"r²SCAN+rVV10": 960, "rev-vdW-DF2": 930, "PBEsol": 954}, "bond_Å": {"r²SCAN+rVV10": 1.791, "rev-vdW-DF2": 1.803, "PBEsol": 1.792}, "force_constant_eV_per_Å2": 28.7}, {"assignment": "Si–O stretch of OH on Si", "at": "O100 O105", "share_percent": 54, "mixed_with": "bend of OH on Si (22%); motion of the slab's own bonds (16%)", "modes": 2, "harmonic_per_cm": {"r²SCAN+rVV10": 911, "rev-vdW-DF2": 886, "PBEsol": 902}, "range_per_cm": [906, 913], "harmonic_with_D_per_cm": 926, "bond_Å": {"r²SCAN+rVV10": 1.627, "rev-vdW-DF2": 1.64, "PBEsol": 1.637}, "force_constant_eV_per_Å2": 26.6}, {"assignment": "bend of OH on Si", "at": "O106", "share_percent": 45, "mixed_with": "Si–O stretch of OH on Si (38%); motion of the slab's own bonds (15%)", "modes": 1, "harmonic_per_cm": {"r²SCAN+rVV10": 896, "rev-vdW-DF2": 874, "PBEsol": 887}, "normal_intensity_km_per_mol": {"r²SCAN+rVV10": 1.2, "rev-vdW-DF2": 0.9, "PBEsol": 2.6}}, {"assignment": "torsion of OH on Si", "at": "O106", "modes": 1, "harmonic_per_cm": {"r²SCAN+rVV10": 524, "rev-vdW-DF2": 504, "PBEsol": 552}, "harmonic_with_D_per_cm": 385}, {"assignment": "antisymmetric Mo–Cl stretch of Cl on Mo", "at": "Cl115 Cl116", "coupling_percent": 6, "modes": 1, "harmonic_per_cm": {"r²SCAN+rVV10": 429, "rev-vdW-DF2": 420, "PBEsol": 434}, "harmonic_with_D_per_cm": 435, "bond_Å": {"r²SCAN+rVV10": 2.246, "rev-vdW-DF2": 2.254, "PBEsol": 2.236}, "force_constant_eV_per_Å2": 14.7}, {"assignment": "symmetric Mo–Cl stretch of Cl on Mo", "at": "Cl114 Cl115 Cl116", "coupling_percent": 7, "modes": 1, "harmonic_per_cm": {"r²SCAN+rVV10": 401, "rev-vdW-DF2": 391, "PBEsol": 403}, "harmonic_with_D_per_cm": 402, "bond_Å": {"r²SCAN+rVV10": 2.256, "rev-vdW-DF2": 2.262, "PBEsol": 2.244}, "force_constant_eV_per_Å2": 13.9}], "strongest_left_out_for_their_coupling": ["Si–O stretch of O on Mo and Si", "skeletal bend at Mo on four Cl and O", "torsion of OH on Si"], "agreement": "rev-vdW-DF2's wavenumbers lie a mean 2.9% below r²SCAN+rVV10's, and it agrees on the order of 11 of 11 pairs of bands 20 to 200 cm⁻¹ apart. PBEsol's wavenumbers lie a mean 0.8% below r²SCAN+rVV10's, and it agrees on the order of 11 of 11 pairs of bands 20 to 200 cm⁻¹ apart.", "positions_Å": "Si74 1.21 10.54 11.00; Si76 -2.44 13.77 11.12; Si81 5.11 12.21 11.52; Si82 1.33 15.44 11.54; O98 1.30 11.22 12.53; O100 -2.22 14.45 12.58; H102 4.49 11.80 13.64; H104 -1.32 14.42 12.94; O105 4.91 11.37 12.89; O106 0.93 14.82 12.99; H109 1.57 14.34 13.53; Mo112 1.12 11.02 14.30; Cl113 2.69 12.77 14.75; Cl114 -0.40 9.32 14.10; Cl115 2.50 9.65 15.42; Cl116 -0.42 12.27 15.36"}, "after_the_step": {"moving_atoms": "MoSi₄C₂H₈O₄Cl₃", "modes_given": "27 of 66", "bands": [{"assignment": "O–H stretch of weakly hydrogen-bonded OH on Si", "at": "O100 O105 O106", "modes": 3, "harmonic_per_cm": {"r²SCAN+rVV10": 3750, "rev-vdW-DF2": 3614, "PBEsol": 3550}, "range_per_cm": [3721, 3763], "with_anharmonicity_per_cm": 3553, "harmonic_with_D_per_cm": 2732, "bond_Å": {"r²SCAN+rVV10": 0.965, "rev-vdW-DF2": 0.976, "PBEsol": 0.981}, "force_constant_eV_per_Å2": 48.1, "hydrogen_bond": "2.55 Å from H to Cl or O"}, {"assignment": "antisymmetric C–H stretch of CH₂ on C and Mo", "at": "C119", "modes": 1, "harmonic_per_cm": {"r²SCAN+rVV10": 3158, "rev-vdW-DF2": 3070, "PBEsol": 3085}, "with_anharmonicity_per_cm": 3030, "harmonic_with_D_per_cm": 2346, "normal_intensity_km_per_mol": {"r²SCAN+rVV10": 0.0, "rev-vdW-DF2": 0.0, "PBEsol": 0.0}, "bond_Å": {"r²SCAN+rVV10": 1.088, "rev-vdW-DF2": 1.097, "PBEsol": 1.098}, "force_constant_eV_per_Å2": 31.4}, {"assignment": "antisymmetric C–H stretch of CH₃ on C", "at": "C118", "modes": 1, "harmonic_per_cm": {"r²SCAN+rVV10": 3090, "rev-vdW-DF2": 3010, "PBEsol": 3006}, "with_anharmonicity_per_cm": 2964, "harmonic_with_D_per_cm": 2290, "normal_intensity_km_per_mol": {"r²SCAN+rVV10": 0.0, "rev-vdW-DF2": 0.1, "PBEsol": 0.3}, "bond_Å": {"r²SCAN+rVV10": 1.095, "rev-vdW-DF2": 1.103, "PBEsol": 1.107}, "force_constant_eV_per_Å2": 29.4}, {"assignment": "symmetric C–H stretch of CH₂ on C and Mo", "at": "C119", "modes": 1, "harmonic_per_cm": {"r²SCAN+rVV10": 3083, "rev-vdW-DF2": 3000, "PBEsol": 3010}, "with_anharmonicity_per_cm": 2955, "harmonic_with_D_per_cm": 2235, "normal_intensity_km_per_mol": {"r²SCAN+rVV10": 3.8, "rev-vdW-DF2": 4.1, "PBEsol": 2.7}, "bond_Å": {"r²SCAN+rVV10": 1.088, "rev-vdW-DF2": 1.097, "PBEsol": 1.098}, "force_constant_eV_per_Å2": 31.4}, {"assignment": "antisymmetric C–H stretch of CH₃ on C", "at": "C118", "modes": 1, "harmonic_per_cm": {"r²SCAN+rVV10": 3049, "rev-vdW-DF2": 2966, "PBEsol": 2969}, "with_anharmonicity_per_cm": 2923, "harmonic_with_D_per_cm": 2253, "normal_intensity_km_per_mol": {"r²SCAN+rVV10": 0.2, "rev-vdW-DF2": 0.3, "PBEsol": 0.5}, "bond_Å": {"r²SCAN+rVV10": 1.096, "rev-vdW-DF2": 1.105, "PBEsol": 1.107}, "force_constant_eV_per_Å2": 29.2}, {"assignment": "symmetric C–H stretch of CH₃ on C", "at": "C118", "modes": 1, "harmonic_per_cm": {"r²SCAN+rVV10": 2990, "rev-vdW-DF2": 2914, "PBEsol": 2917}, "with_anharmonicity_per_cm": 2864, "harmonic_with_D_per_cm": 2149, "normal_intensity_km_per_mol": {"r²SCAN+rVV10": 0.2, "rev-vdW-DF2": 0.2, "PBEsol": 0.3}, "bond_Å": {"r²SCAN+rVV10": 1.097, "rev-vdW-DF2": 1.105, "PBEsol": 1.108}, "force_constant_eV_per_Å2": 29.1}, {"assignment": "antisymmetric deformation of CH₃ on C", "at": "C118", "modes": 2, "harmonic_per_cm": {"r²SCAN+rVV10": 1466, "rev-vdW-DF2": 1425, "PBEsol": 1397}, "range_per_cm": [1462, 1470], "harmonic_with_D_per_cm": 1061, "normal_intensity_km_per_mol": {"r²SCAN+rVV10": 0.0, "rev-vdW-DF2": 0.0, "PBEsol": 0.1}}, {"assignment": "scissor of CH₂ on C and Mo", "at": "C119", "modes": 1, "harmonic_per_cm": {"r²SCAN+rVV10": 1444, "rev-vdW-DF2": 1404, "PBEsol": 1383}, "normal_intensity_km_per_mol": {"r²SCAN+rVV10": 3.5, "rev-vdW-DF2": 3.5, "PBEsol": 4.8}}, {"assignment": "umbrella of CH₃ on C", "at": "C118", "modes": 1, "harmonic_per_cm": {"r²SCAN+rVV10": 1368, "rev-vdW-DF2": 1336, "PBEsol": 1303}, "harmonic_with_D_per_cm": 1030, "normal_intensity_km_per_mol": {"r²SCAN+rVV10": 9.0, "rev-vdW-DF2": 8.5, "PBEsol": 11}}, {"assignment": "rock of CH₃ on C", "at": "C118", "share_percent": 51, "mixed_with": "twist of CH₂ on C and Mo (29%)", "modes": 1, "harmonic_per_cm": {"r²SCAN+rVV10": 1221, "rev-vdW-DF2": 1181, "PBEsol": 1165}, "harmonic_with_D_per_cm": 966, "normal_intensity_km_per_mol": {"r²SCAN+rVV10": 0.0, "rev-vdW-DF2": 0.0, "PBEsol": 0.0}}, {"assignment": "wag of CH₂ on C and Mo", "at": "C119", "share_percent": 59, "mixed_with": "rock of CH₃ on C (31%)", "modes": 1, "harmonic_per_cm": {"r²SCAN+rVV10": 1150, "rev-vdW-DF2": 1117, "PBEsol": 1095}, "harmonic_with_D_per_cm": 931, "normal_intensity_km_per_mol": {"r²SCAN+rVV10": 1.0, "rev-vdW-DF2": 0.6, "PBEsol": 3.0}}, {"assignment": "Si–O stretch of O on Mo and Si", "at": "O98", "share_percent": 46, "mixed_with": "Mo–O stretch of O on Mo and Si (40%)", "modes": 1, "harmonic_per_cm": {"r²SCAN+rVV10": 1002, "rev-vdW-DF2": 969, "PBEsol": 990}, "harmonic_with_D_per_cm": 1006, "bond_Å": {"r²SCAN+rVV10": 1.653, "rev-vdW-DF2": 1.665, "PBEsol": 1.659}, "force_constant_eV_per_Å2": 16.7}, {"assignment": "C–C stretch of CH₃ on C", "at": "C118", "modes": 1, "harmonic_per_cm": {"r²SCAN+rVV10": 980, "rev-vdW-DF2": 957, "PBEsol": 982}, "harmonic_with_D_per_cm": 868, "bond_Å": {"r²SCAN+rVV10": 1.524, "rev-vdW-DF2": 1.529, "PBEsol": 1.521}, "force_constant_eV_per_Å2": 16.9}, {"assignment": "Si–O stretch of OH on Si", "at": "O100 O105 O106", "share_percent": 65, "mixed_with": "motion of the slab's own bonds (20%)", "modes": 3, "harmonic_per_cm": {"r²SCAN+rVV10": 965, "rev-vdW-DF2": 938, "PBEsol": 949}, "range_per_cm": [960, 973], "harmonic_with_D_per_cm": 938, "bond_Å": {"r²SCAN+rVV10": 1.62, "rev-vdW-DF2": 1.634, "PBEsol": 1.632}, "force_constant_eV_per_Å2": 27.7}, {"assignment": "rock of CH₃ on C", "at": "C118", "share_percent": 45, "mixed_with": "wag of CH₂ on C and Mo (16%)", "modes": 1, "harmonic_per_cm": {"r²SCAN+rVV10": 902, "rev-vdW-DF2": 874, "PBEsol": 849}, "harmonic_with_D_per_cm": 666}, {"assignment": "Si–O stretch of OH on Si", "at": "O100", "share_percent": 38, "mixed_with": "bend of OH on Si (28%)", "modes": 1, "harmonic_per_cm": {"r²SCAN+rVV10": 897, "rev-vdW-DF2": 869, "PBEsol": 888}, "bond_Å": {"r²SCAN+rVV10": 1.627, "rev-vdW-DF2": 1.641, "PBEsol": 1.639}, "force_constant_eV_per_Å2": 26.7}, {"assignment": "twist of CH₂ on C and Mo", "at": "C119", "share_percent": 49, "mixed_with": "rock of CH₃ on C (41%)", "modes": 1, "harmonic_per_cm": {"r²SCAN+rVV10": 887, "rev-vdW-DF2": 858, "PBEsol": 841}, "harmonic_with_D_per_cm": 638, "normal_intensity_km_per_mol": {"r²SCAN+rVV10": 1.4, "rev-vdW-DF2": 0.6, "PBEsol": 0.4}}, {"assignment": "bend of OH on Si", "at": "O105 O106", "share_percent": 71, "mixed_with": "motion of the slab's own bonds (16%)", "coupling_percent": 5, "modes": 2, "harmonic_per_cm": {"r²SCAN+rVV10": 849, "rev-vdW-DF2": 840, "PBEsol": 857}, "range_per_cm": [830, 854]}, {"assignment": "rock of CH₂ on C and Mo", "at": "C119", "share_percent": 77, "mixed_with": "rock of CH₃ on C (20%)", "modes": 1, "harmonic_per_cm": {"r²SCAN+rVV10": 773, "rev-vdW-DF2": 744, "PBEsol": 737}, "harmonic_with_D_per_cm": 568, "normal_intensity_km_per_mol": {"r²SCAN+rVV10": 0.0, "rev-vdW-DF2": 0.0, "PBEsol": 0.0}}, {"assignment": "Mo–C stretch of CH₂ on C and Mo", "at": "C119", "modes": 1, "harmonic_per_cm": {"r²SCAN+rVV10": 521, "rev-vdW-DF2": 501, "PBEsol": 511}, "harmonic_with_D_per_cm": 473, "bond_Å": {"r²SCAN+rVV10": 2.126, "rev-vdW-DF2": 2.138, "PBEsol": 2.122}, "force_constant_eV_per_Å2": 9.5}, {"assignment": "Mo–Cl stretch of Cl on Mo", "at": "Cl113 Cl114", "share_percent": 76, "coupling_percent": 16, "modes": 1, "harmonic_per_cm": {"r²SCAN+rVV10": 335, "rev-vdW-DF2": 327, "PBEsol": 329}, "harmonic_with_D_per_cm": 328, "bond_Å": {"r²SCAN+rVV10": 2.309, "rev-vdW-DF2": 2.309, "PBEsol": 2.287}, "force_constant_eV_per_Å2": 10.5}], "strongest_left_out_for_their_coupling": ["Mo–O stretch of O on Mo and Si", "skeletal bend at Mo on C, three Cl and O", "torsion of OH on Si", "antisymmetric Mo–Cl stretch of Cl on Mo"], "agreement": "rev-vdW-DF2's wavenumbers lie a mean 2.9% below r²SCAN+rVV10's, and it agrees on the order of 40 of 40 pairs of bands 20 to 200 cm⁻¹ apart. PBEsol's wavenumbers lie a mean 3.0% below r²SCAN+rVV10's, and it agrees on the order of 38 of 40 pairs of bands 20 to 200 cm⁻¹ apart.", "positions_Å": "Si74 1.21 10.53 11.03; Si76 -2.44 13.76 11.11; Si81 5.12 12.24 11.53; Si82 1.36 15.45 11.56; O98 1.27 11.15 12.56; O100 -2.26 14.45 12.58; H102 4.56 11.82 13.70; H104 -1.47 14.22 13.08; O105 4.95 11.41 12.91; O106 1.01 14.86 13.02; H109 1.66 14.42 13.57; Mo112 1.22 11.08 14.37; Cl113 -0.58 12.46 14.82; Cl114 2.92 9.57 14.79; Cl115 2.62 12.75 15.16; C118 -0.49 8.98 14.10; C119 0.04 9.63 15.37; H120 0.30 8.52 13.50; H121 -1.17 8.17 14.37; H122 -1.08 9.66 13.48; H123 -0.76 10.09 15.96; H124 0.64 8.95 15.97"}, "difference_spectrum": {"about": "r²SCAN+rVV10's harmonic spectrum of the moving groups alone, after the step less before, for a field along the normal, with Gaussian lines 20 cm⁻¹ wide at half height. These are its largest peaks above 1070 cm⁻¹ that come from the bands given, each as the km/mol of one line of the same height. A band that only shifts makes a loss beside a gain, though one of the two can be too low or too weak to be listed. Gases aren't included. Nor are any groups that were held, whose intensities can change by as much or more, as an adsorbate screens or turns them.", "peaks": [{"per_cm": 3762, "mostly": "O–H stretch of weakly hydrogen-bonded OH on Si"}, {"per_cm": 3721, "mostly": "O–H stretch of weakly hydrogen-bonded OH on Si"}, {"per_cm": 3677, "mostly": "O–H stretch of weakly hydrogen-bonded OH on Si"}, {"per_cm": 3634, "mostly": "O–H stretch of hydrogen-bonded OH on Si"}, {"per_cm": 3083, "gain": 3.8, "mostly": "symmetric C–H stretch of CH₂ on C and Mo"}, {"per_cm": 1444, "gain": 3.5, "mostly": "scissor of CH₂ on C and Mo"}, {"per_cm": 1368, "gain": 9.0, "mostly": "umbrella of CH₃ on C"}], "held_groups": "By PBEsol's forces in fields of ±0.1 V/Å, and with each bond as a local mode, the held bonds' stretches' summed normal intensity goes from 27 to 31 km/mol for 4 O–H."}, "notes": ["The runs before the step had spin. They started from the moments of our DFT code's search for the lowest electronic state, and r²SCAN+rVV10's held the total moment at 1 μB. No other state was tried in VASP.", "The runs after the step had spin. They started from the moments of our DFT code's search for the lowest electronic state, and r²SCAN+rVV10's held the total moment at 1 μB. No other state was tried in VASP.", "Each run's warm-up is at the atoms' fixed density, where VASP warns that the stress and forces aren't correct. Those forces aren't used."], "run_times": ["r²SCAN+rVV10 relaxation in VASP, after a rough warm-up in PBEsol, 2 runs (116 to 122 atoms): 1,636 to 1,955 s each on 32 vCPUs (AMD EPYC).", "r²SCAN+rVV10 force constants and dipole derivatives by finite differences in VASP, after a rough warm-up in PBEsol, 17 runs (116 to 122 atoms): 2,128 to 14,329 s each on 32 vCPUs (AMD EPYC, Intel Xeon).", "rev-vdW-DF2 relaxation in VASP, after a rough warm-up in PBEsol, 2 runs (116 to 122 atoms): 3,208 to 3,365 s each on 16 vCPUs (AMD EPYC, Intel Xeon).", "rev-vdW-DF2 force constants and dipole derivatives by finite differences in VASP, after a rough warm-up in PBEsol, 14 runs (116 to 122 atoms): 2,133 to 15,891 s each on 16 vCPUs (AMD EPYC, Intel Xeon).", "PBEsol relaxation in VASP, after a rough warm-up in PBEsol, 2 runs (116 to 122 atoms): 2,064 to 2,756 s each on 16 vCPUs (AMD EPYC).", "PBEsol force constants and dipole derivatives by finite differences in VASP, after a rough warm-up in PBEsol, 14 runs (116 to 122 atoms): 1,191 to 11,530 s each on 16 vCPUs (AMD EPYC, Intel Xeon).", "PBEsol forces in two fields along the normal in VASP, after a rough warm-up in PBEsol, 2 runs (116 to 122 atoms): 891 to 1,055 s each on 16 vCPUs (Intel Xeon)."]}